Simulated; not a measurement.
{"material": "amorphous SiO₂/largely crystalline HfO₂ with an oxide layer of 50% Ta and 50% Tl", "family": "dipole layers between amorphous silica and largely crystalline hafnia", "design": {"dopant": "Tl", "codopant": "Ta", "share": 50}, "added_cations_1e14_per_cm2": {"Ta": 3.63, "Tl": 3.63}, "method": "Learned potentials made this structure. NEP89 quenched the two films, and PET-MAD relaxed them, and then, with every mass set to 25 u, melted the middle of the stack at 5000 K, held it at 3200 K for 4.5 ps, cooled it to 1400 K in 9 ps and then to 100 K, and relaxed it. r²SCAN at 500 eV (PAW, Γ point, dipole correction) then relaxed it for up to 12 steps, towards 0.12 eV/Å. Atoms tagged 0 stayed where the potentials put them, and those tagged 2 moved as one body. The undoped stacks' and crystalline oxides' values were calculated beforehand in the DFT code, with the same PAW files. A threshold shift is the vacuum step of a blank, which is the same stack with a layer of HfO₂, less this stack's.", "check_against_measurements": "This method missed its check: for six elements, differences between mean shifts were 0.32 V off, where 0.25 was allowed and predicting no change gives 0.44. That supports a large change's direction, and not its size. The other quantities are unchecked. No measured shift was compared for Tl.", "limits": "There is no silicon channel, gate metal or fixed charge, and the layer was put at the interface by hand. The potentials have no explicit long-range electrostatics. PET-MAD's energies favour large dipoles more than r²SCAN's do, so it probably exaggerates differences between layers. The slab's free faces can set its gap. The melt's height is fixed by an assumed volume for each oxide, which the added thickness mostly repeats.", "note": "This is one small glass. Its step scatters from glass to glass by 0.6 to 1.2 V, depending on the layer, so only the mean of many is a prediction. A state's shares are as the DFT code divides it among the atoms, and another division would give other shares.", "zero_of_the_shifts": "The blank only adds HfO₂ to HfO₂, which should shift nothing, yet its vacuum step lies 0.26 ± 0.05 V from that of the stack with no layer, for an unknown cause. So the zero of these shifts is unsure by about that much, and those from the blank were mostly more negative than the measured ones.", "threshold_shift_of_all_cells_V": {"mean": -0.627, "standard_error": 0.073, "cells": 128, "mean_from_the_stack_with_no_layer": -0.362}, "r2SCAN": {"vacuum_step_hafnia_less_silica_eV": -1.938, "slab_gap_eV": 3.307, "highest_filled_state_shares": {"O": 0.64, "Si": 0.02, "Hf": 0.0, "Tl": 0.34, "Ta": 0.0}, "lowest_empty_state_shares": {"O": 0.35, "Si": 0.0, "Hf": 0.08, "Tl": 0.04, "Ta": 0.53}, "threshold_shift_V": -0.006, "largest_force_left_eV_per_angstrom": 0.093, "dopants": {"Ta": {"effective_coordination_number": 5.45, "oxygen_bond_angstrom": 1.969, "share_of_its_oxygens_on_Si": 0.09, "share_of_its_oxygens_on_Hf": 0.82}, "Tl": {"effective_coordination_number": 4.5, "oxygen_bond_angstrom": 2.76, "share_of_its_oxygens_on_Si": 0.74, "share_of_its_oxygens_on_Hf": 0.26}}, "Si_O_Si_bridges": 44, "oxygens_on_one_Si": 8, "O_O_bonds": 0}, "structure_from_the_learned_potentials": {"cell_angstrom": [10.5, 10.5, 30.0], "elements": "O O O O O Si Si O Si Si Si Si O O O O O O Si O O O Si O Si Si O Si Si O O O O O O Si O O O O Si O O O O Si Si Si O O O Si Si Si O O O O O O O Si O O O Si O O Si Si O O Hf Hf O Hf Hf O Hf O O O O O Hf O O O O Hf O O Hf Hf Hf Hf Hf O Hf O O Hf Hf O O O O O O O O Hf O O Hf O Hf O O O O O Hf O O Hf O O O O O Hf O O O O Hf O Hf O O O Hf O O Tl O Ta Ta O Tl O O O O O O O Ta Tl O O Tl Ta", "tags": "11100010101011010011110001001100010111001110101101010011110111000111000021212112221112111112212111112221211122222222222121111112212221112112122211111111111111111111", "positions_angstrom": [[7.322, 0.708, 10.006], [1.21, 7.702, 10.152], [9.368, 9.128, 13.542], [3.056, 2.138, 5.598], [9.836, 2.84, 7.891], [6.588, 8.017, 8.848], [9.11, 7.538, 13.703], [6.633, 6.939, 7.644], [2.708, 8.219, 9.674], [5.746, 5.693, 7.156], [6.017, 3.746, 11.558], [9.728, 3.36, 6.336], [9.235, 9.581, 10.775], [6.543, 4.862, 14.084], [7.892, 8.933, 8.693], [4.33, 6.442, 13.96], [4.562, 0.267, 6.765], [6.863, 2.815, 7.831], [7.722, 6.432, 11.095], [1.396, 2.517, 12.625], [9.336, 4.767, 13.7], [6.603, 7.327, 10.309], [1.737, 2.535, 6.432], [1.404, 1.349, 7.508], [3.181, 6.99, 7.011], [0.247, 6.35, 10.236], [0.522, 5.616, 8.84], [4.098, 9.515, 7.632], [9.109, 10.117, 12.306], [0.212, 2.63, 15.229], [2.936, 9.624, 8.784], [5.341, 8.984, 8.521], [10.031, 4.957, 6.462], [10.301, 0.69, 12.4], [1.696, 6.51, 6.61], [1.04, 1.341, 11.558], [3.653, 9.857, 13.457], [2.649, 2.299, 14.985], [3.284, 7.019, 8.646], [5.412, 4.876, 8.517], [1.416, 3.008, 14.185], [0.53, 1.713, 10.046], [7.089, 4.93, 11.213], [1.871, 3.975, 7.2], [4.766, 4.172, 12.497], [6.883, 3.196, 6.236], [0.215, 5.363, 13.127], [4.941, 4.967, 13.964], [3.531, 8.483, 6.509], [0.136, 6.961, 13.496], [0.426, 2.668, 5.476], [3.657, 10.019, 11.865], [5.512, 3.273, 8.631], [0.095, 1.511, 8.463], [9.127, 6.554, 10.279], [8.029, 7.124, 12.528], [0.562, 5.388, 11.521], [6.168, 0.575, 16.952], [6.562, 4.777, 6.107], [5.091, 0.282, 11.463], [2.354, 0.412, 11.404], [8.484, 10.185, 9.461], [9.449, 0.382, 8.366], [4.343, 6.039, 6.431], [8.344, 2.953, 5.628], [6.601, 0.886, 11.462], [5.42, 3.029, 10.2], [3.527, 8.597, 11.036], [0.892, 5.282, 7.302], [4.426, 1.811, 6.389], [4.299, 2.592, 7.812], [5.72, 2.302, 5.541], [7.482, 1.745, 24.094], [0.463, 2.76, 20.397], [2.229, 0.601, 24.513], [0.569, 8.021, 20.349], [3.981, 1.752, 24.094], [5.71, 9.428, 20.761], [9.423, 0.145, 19.141], [2.226, 5.855, 24.521], [0.478, 3.005, 22.515], [9.229, 8.295, 24.463], [2.261, 9.429, 20.866], [7.695, 9.484, 18.934], [3.936, 2.822, 20.418], [5.733, 0.601, 24.517], [7.999, 3.078, 15.994], [5.71, 8.373, 17.57], [2.184, 4.172, 20.814], [7.566, 2.923, 20.44], [9.23, 1.622, 20.525], [0.476, 5.53, 22.707], [3.976, 7.005, 24.091], [9.31, 5.473, 19.002], [9.229, 9.663, 22.985], [5.685, 10.188, 18.733], [7.58, 8.042, 20.37], [0.571, 1.481, 18.695], [8.046, 5.126, 15.315], [1.448, 4.641, 13.946], [9.226, 5.853, 24.524], [0.478, 1.748, 24.094], [5.73, 9.666, 22.988], [6.417, 5.704, 16.614], [5.728, 5.857, 24.521], [0.535, 6.582, 18.752], [7.663, 6.644, 18.748], [8.844, 1.312, 17.531], [7.481, 0.28, 22.696], [5.728, 3.043, 24.468], [9.229, 3.04, 24.477], [2.228, 9.669, 22.985], [2.225, 8.296, 24.457], [0.478, 8.256, 22.504], [7.479, 7.002, 24.093], [0.478, 0.283, 22.699], [9.228, 4.412, 23.002], [7.488, 3.003, 22.515], [5.725, 8.297, 24.463], [9.311, 6.917, 20.567], [3.979, 8.257, 22.505], [6.728, 2.38, 12.122], [9.966, 2.996, 17.002], [9.453, 4.967, 16.919], [3.638, 9.333, 18.751], [3.906, 8.041, 20.356], [2.151, 1.599, 20.59], [7.483, 8.252, 22.507], [3.978, 5.529, 22.708], [0.663, 9.519, 18.892], [3.982, 0.283, 22.701], [5.728, 4.417, 22.999], [2.23, 3.042, 24.469], [0.369, 3.988, 18.804], [3.874, 6.396, 18.461], [4.262, 1.043, 19.569], [0.477, 7.004, 24.091], [6.759, 1.492, 19.288], [2.19, 5.326, 18.978], [9.227, 0.596, 24.515], [9.231, 4.219, 20.826], [7.48, 5.529, 22.707], [2.226, 4.416, 22.998], [3.98, 3.005, 22.512], [4.232, 4.173, 15.209], [5.229, 1.271, 14.397], [7.56, 0.075, 12.513], [5.795, 6.636, 18.066], [6.973, 2.23, 17.386], [2.826, 1.332, 17.446], [5.77, 8.295, 14.395], [7.931, 3.708, 18.624], [5.316, 3.063, 17.183], [3.466, 3.666, 18.707], [8.473, 7.108, 15.095], [5.707, 7.006, 20.154], [5.722, 3.783, 20.817], [2.296, 6.844, 20.512], [2.357, 0.371, 19.06], [2.444, 6.739, 15.464], [2.114, 4.493, 16.899], [9.336, 9.409, 20.861], [1.708, 10.191, 14.966], [3.423, 3.177, 16.666]]}, "structure_after_r2SCAN": {"cell_angstrom": [10.5, 10.5, 30.0], "elements": "O O O O O Si Si O Si Si Si Si O O O O O O Si O O O Si O Si Si O Si Si O O O O O O Si O O O O Si O O O O Si Si Si O O O Si Si Si O O O O O O O Si O O O Si O O Si Si O O Hf Hf O Hf Hf O Hf O O O O O Hf O O O O Hf O O Hf Hf Hf Hf Hf O Hf O O Hf Hf O O O O O O O O Hf O O Hf O Hf O O O O O Hf O O Hf O O O O O Hf O O O O Hf O Hf O O O Hf O O Tl O Ta Ta O Tl O O O O O O O Ta Tl O O Tl Ta", "tags": "11100010101011010011110001001100010111001110101101010011110111000111000021212112221112111112212111112221211122222222222121111112212221112112122211111111111111111111", "positions_angstrom": [[7.346, 0.699, 9.992], [1.228, 7.756, 10.129], [9.473, 9.119, 13.494], [3.056, 2.138, 5.598], [9.836, 2.84, 7.891], [6.588, 8.017, 8.848], [9.26, 7.52, 13.626], [6.633, 6.939, 7.644], [2.737, 8.226, 9.668], [5.746, 5.693, 7.156], [6.115, 3.755, 11.506], [9.728, 3.36, 6.336], [9.296, 9.61, 10.761], [6.802, 4.844, 13.926], [7.892, 8.933, 8.693], [4.645, 6.526, 13.912], [4.562, 0.267, 6.765], [6.863, 2.815, 7.831], [7.788, 6.437, 11.066], [1.572, 2.554, 12.455], [9.587, 4.698, 13.54], [6.642, 7.331, 10.313], [1.737, 2.535, 6.432], [1.404, 1.349, 7.508], [3.181, 6.99, 7.011], [0.304, 6.392, 10.202], [0.522, 5.616, 8.84], [4.098, 9.515, 7.632], [9.2, 10.147, 12.291], [0.537, 2.588, 15.04], [2.936, 9.624, 8.784], [5.341, 8.984, 8.521], [10.031, 4.957, 6.462], [10.4, 0.719, 12.396], [1.696, 6.51, 6.61], [1.131, 1.321, 11.503], [3.712, 9.785, 13.44], [2.973, 2.335, 14.744], [3.284, 7.019, 8.646], [5.412, 4.876, 8.517], [1.704, 3.037, 14.0], [0.573, 1.695, 10.021], [7.196, 4.918, 11.124], [1.871, 3.975, 7.2], [4.889, 4.251, 12.435], [6.883, 3.196, 6.236], [0.435, 5.37, 13.01], [5.204, 5.033, 13.868], [3.531, 8.483, 6.509], [0.288, 6.966, 13.375], [0.426, 2.668, 5.476], [3.721, 9.97, 11.854], [5.512, 3.273, 8.631], [0.095, 1.511, 8.463], [9.194, 6.59, 10.276], [8.118, 7.114, 12.506], [0.738, 5.402, 11.416], [6.624, 0.402, 16.703], [6.562, 4.777, 6.107], [5.156, 0.259, 11.479], [2.414, 0.35, 11.374], [8.503, 10.175, 9.455], [9.449, 0.382, 8.366], [4.343, 6.039, 6.431], [8.344, 2.953, 5.628], [6.66, 0.883, 11.452], [5.456, 3.017, 10.195], [3.6, 8.559, 11.012], [0.892, 5.282, 7.302], [4.426, 1.811, 6.389], [4.299, 2.592, 7.812], [5.72, 2.302, 5.541], [7.922, 1.593, 23.833], [0.876, 2.616, 20.156], [2.669, 0.45, 24.253], [0.986, 7.9, 20.092], [4.421, 1.6, 23.833], [6.139, 9.281, 20.499], [9.845, 0.011, 18.864], [2.666, 5.703, 24.261], [0.919, 2.853, 22.254], [9.669, 8.143, 24.202], [2.7, 9.308, 20.607], [8.118, 9.354, 18.687], [4.361, 2.695, 20.157], [6.174, 0.45, 24.256], [8.377, 2.968, 15.764], [6.137, 8.215, 17.333], [2.612, 4.028, 20.564], [7.994, 2.774, 20.18], [9.65, 1.48, 20.258], [0.917, 5.379, 22.446], [4.417, 6.853, 23.831], [9.714, 5.365, 18.779], [9.67, 9.511, 22.724], [6.108, 10.054, 18.467], [7.998, 7.919, 20.117], [0.996, 1.35, 18.463], [8.333, 5.013, 15.152], [1.704, 4.677, 13.804], [9.667, 5.701, 24.264], [0.918, 1.596, 23.834], [6.17, 9.514, 22.728], [6.756, 5.457, 16.504], [6.169, 5.706, 24.26], [0.941, 6.464, 18.524], [8.061, 6.517, 18.542], [9.258, 1.191, 17.289], [7.922, 0.128, 22.436], [6.168, 2.892, 24.208], [9.67, 2.888, 24.216], [2.668, 9.517, 22.724], [2.666, 8.145, 24.196], [0.918, 8.105, 22.244], [7.92, 6.85, 23.833], [0.918, 0.132, 22.438], [9.669, 4.26, 22.741], [7.928, 2.851, 22.255], [6.165, 8.146, 24.202], [9.732, 6.799, 20.335], [4.42, 8.105, 22.244], [6.802, 2.385, 12.086], [10.328, 2.924, 16.819], [9.812, 4.891, 16.708], [4.066, 9.209, 18.489], [4.315, 7.912, 20.101], [2.584, 1.47, 20.333], [7.924, 8.1, 22.246], [4.418, 5.378, 22.448], [1.102, 9.394, 18.625], [4.422, 0.131, 22.44], [6.169, 4.266, 22.738], [2.671, 2.891, 24.208], [0.75, 3.866, 18.592], [4.253, 6.307, 18.259], [4.684, 0.926, 19.302], [0.917, 6.852, 23.83], [7.173, 1.346, 19.042], [2.586, 5.208, 18.762], [9.668, 0.445, 24.254], [9.646, 4.081, 20.587], [7.921, 5.377, 22.447], [2.666, 4.264, 22.737], [4.421, 2.853, 22.251], [4.523, 4.252, 15.127], [5.408, 1.116, 14.318], [7.648, 0.094, 12.501], [6.177, 6.493, 17.888], [7.371, 2.088, 17.136], [3.225, 1.206, 17.177], [6.077, 8.357, 14.386], [8.369, 3.548, 18.368], [5.686, 2.848, 16.903], [3.912, 3.582, 18.461], [8.696, 7.02, 15.025], [6.113, 6.85, 19.944], [6.154, 3.635, 20.559], [2.702, 6.722, 20.292], [2.781, 0.254, 18.802], [2.684, 6.752, 15.325], [2.413, 4.38, 16.734], [9.779, 9.283, 20.593], [1.772, 10.189, 14.899], [3.771, 3.109, 16.448]]}, "run_times": ["melt and quench of 2 cells with the learned potential PET-MAD, 64 runs (164 atoms): 2,117 to 5,622 s each on 4 vCPUs (AMD EPYC, Intel Xeon).", "r²SCAN relaxation, 128 runs (164 atoms): 115 to 777 s each on 16 vCPUs (AMD EPYC, Intel Xeon).", "HSE06 single point, 4 runs (164 atoms): 643 to 810 s each on 16 vCPUs (AMD EPYC)."]}